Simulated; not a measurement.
{"formula": "K5Co2O4", "space_group": "P-1", "property": "altermagnetism and spin splitting", "method": {"name": "r²SCAN", "program": "dft", "known_error": "Its classing of a given order agreed with a second analysis for all 137 antiferromagnets in our tests, so it is as sure as the calculated order and structure."}, "notes": ["The remaining notes are on the crystal's structure and ground state.", "r²SCAN can choose the wrong magnetic order, or give one to a crystal that really has none.", "r²SCAN puts the magnetic metals Cr, Fe and Co too low in energy beside many of their compounds, so this crystal's energy above the hull may be too high."], "caution": "The crystal's structure or ground state is in some doubt; see the notes after the results.", "values": {"is_altermagnet": false, "largest_spin_moment_within_a_sphere_μB": 2.13}, "structure": {"cell": {"a": 6.636, "b": 8.851, "c": 9.191, "alpha": 61.67, "beta": 89.86, "gamma": 71.73}, "sites": [["K", "2i", 0.0998, 0.0637, 0.2208], ["K", "2i", 0.1044, 0.6654, 0.2208], ["K", "2i", 0.2658, 0.4517, 0.9756], ["K", "2i", 0.374, 0.3381, 0.6157], ["K", "2i", 0.3874, 0.848, 0.6374], ["Co", "2i", 0.0166, 0.7106, 0.5753], ["Co", "2i", 0.3851, 0.9244, 0.9679], ["O", "2i", 0.1861, 0.3053, 0.3005], ["O", "2i", 0.2383, 0.7117, 0.4703], ["O", "2i", 0.3122, 0.758, 0.9531], ["O", "2i", 0.3056, 0.1516, 0.9453]], "relaxed_in": "r²SCAN", "starting_structure": "a guess, made by putting other elements into another crystal's structure, and relaxing or resizing it with learned potentials"}, "ground_state": {"method": "r²SCAN", "program": "dft", "energy_above_hull_meV_per_atom": 3, "magnetic_order": "antiferromagnetic"}, "notes_on_the_results": {"notes": ["In the calculated order, spins are opposed in all of the Co2–Co2 pairs at 2.55 Å. An element's sites are numbered as they come in the structure. The real crystal's pattern can be another.", "It isn't an altermagnet, since an inversion takes one spin's atoms to the other's, which makes the two spins' bands the same at every k-point. None of the orders that were searched is one.", "The remaining notes are on the crystal's structure and ground state.", "Without a U, the gap in r²SCAN of a compound with moments on an open d shell can be several times too narrow."]}}